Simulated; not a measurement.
{"formula": "EuCrGeO5", "space_group": "Pbam", "property": "electric field gradients and quadrupole couplings", "method": {"name": "r²SCAN+U (U = 1 eV on Cr)", "program": "dft", "known_error": "In our tests on 74 crystals, none a known magnet or with a U, 83 quadrupole couplings lay typically 10% from the measured ones, but small ones can be far off, and in four salts with nearly degenerate d orbitals Fe's Mössbauer splittings were mostly 1.6 to 3 times too large."}, "notes": ["The gradients are for atoms at rest. Vzz is the tensor's principal value of largest size. A coupling is the size of eQVzz/h, for the isotope's tabulated quadrupole moment Q (Stone, IAEA, INDC(NDS)-0833, 2021). A site's number counts its element's sites in the structure's order.", "Spin–orbit coupling is left out, which can move the gradients at and beside Eu. In our tests it moved some heavy elements' by next to nothing, and Bi's in Bi₂Se₃ by over half.", "The gradients are those of the magnetic state, whose order, uneven filling of the orbitals or slight distortion can give a site a gradient or an asymmetry that the structure's symmetry forbids. Where it makes a site's atoms differ, the largest is given. An NQR line leaves out the hyperfine field of that order, which would split it.", "The remaining notes are on the crystal's structure and ground state.", "r²SCAN puts Eu's filled 4f levels too high, which narrows the gap of a compound of divalent Eu or closes it, and its volume can be 5% too small. It also binds trivalent Eu too weakly, by about 0.6 eV for each Eu atom beyond its usual error, in our test against measurement.", "Beside the open 4f shell of trivalent Ce, Eu or Yb, the gap in r²SCAN+U usually opens at the 4f levels, and was 4 to 8 times too narrow in our tests on five oxides.", "r²SCAN+U can choose the wrong magnetic order, or give one to a crystal that really has none."], "caution": "Some of these results are doubtful; see the notes after them.", "values": {"sites": {"Eu": {"Vzz_1e21_V_per_m2": null}, "Cr": {"Vzz_1e21_V_per_m2": 1.58, "asymmetry": 0.25, "isotope": "53Cr", "quadrupole_coupling_size_MHz": 5.74, "highest_NQR_line_MHz": 2.9}, "Ge": {"Vzz_1e21_V_per_m2": 4.05, "asymmetry": 0.09, "isotope": "73Ge", "quadrupole_coupling_size_MHz": 19.2, "highest_NQR_line_MHz": 3.2}, "O1": {"Vzz_1e21_V_per_m2": -5.06, "asymmetry": 0.95, "Vzz_axis": "at 86° to its shortest bond (to Ge)", "isotope": "17O", "quadrupole_coupling_size_MHz": 3.13, "highest_NQR_line_MHz": 0.836}, "O2": {"Vzz_1e21_V_per_m2": 1.64, "asymmetry": 0.24, "Vzz_axis": "along c", "isotope": "17O", "quadrupole_coupling_size_MHz": 1.02, "highest_NQR_line_MHz": 0.302}, "O3": {"Vzz_1e21_V_per_m2": 9.46, "asymmetry": 0.78, "Vzz_axis": "towards a neighbouring Ge", "isotope": "17O", "quadrupole_coupling_size_MHz": 5.86, "highest_NQR_line_MHz": 1.61}, "O4": {"Vzz_1e21_V_per_m2": 8.31, "asymmetry": 0.35, "Vzz_axis": "towards a neighbouring Ge", "isotope": "17O", "quadrupole_coupling_size_MHz": 5.14, "highest_NQR_line_MHz": 1.51}}}, "structure": {"cell": {"a": 7.465, "b": 8.489, "c": 5.753}, "sites": [["Eu", "4g", 0.1477, 0.3272, 0], ["Cr", "4e", 0, 0, 0.255], ["Ge", "4h", 0.1123, 0.6429, 0.5], ["O", "4f", 0, 0.5, 0.2914], ["O", "4g", 0.1591, 0.0552, 0], ["O", "4h", 0.1643, 0.0736, 0.5], ["O", "8i", 0.1031, 0.7843, 0.2594]], "relaxed_in": "r²SCAN+U (U = 1 eV on Cr)", "starting_structure": "a measured one from the Crystallography Open Database"}, "ground_state": {"method": "r²SCAN+U", "program": "dft", "energy_above_hull_meV_per_atom": 0, "magnetic_order": "antiferromagnetic"}, "notes_on_the_results": {"notes": ["In 10²¹ V/m², Vzz comes out as −7.35 (asymmetry 0.96) at Eu. That isn't given as a value, since the f shell isn't half full, and this calculation can't be relied on for which of its orbitals are filled.", "By Löwdin's projections, O1's p orbital along the axis of Vzz holds 1.77 electrons, and the two across it 1.62 each on average; O3's p orbital along the axis of Vzz holds 1.55 electrons, and the two across it 1.77 each on average; O4's p orbital along the axis of Vzz holds 1.54 electrons, and the two across it 1.74 each on average. These counts move charge from anions to cations, so they compare only between sites with like neighbours, and to about 0.03 electron. In our tests such counts followed large changes of a gradient, but not always those of about 10%.", "Where the asymmetry is near 1, Vzz's sign and axis say little.", "The remaining notes are on the crystal's structure and ground state.", "Its Eu has a moment of about 6 μB, which marks it as trivalent, or nearly so. The real trivalent ion has no moment in its ground state, since its orbital moment, which is left out here, cancels its spin. r²SCAN+U also puts its one empty majority-spin 4f level at or just above the Fermi level, which closes any real gap or makes it far too narrow.", "The electrons with a U may settle in several states, and this is the lowest that a search found in this cell."]}, "run_times": {"this_property": ["r²SCAN+U single point with electric field gradients (64 atoms, 64 k-points, spin-polarised): 5.2 min on 16 vCPUs (AMD EPYC).", "r²SCAN+U single point (64 atoms, 64 k-points, spin-polarised): 6.1 min on 16 vCPUs (AMD EPYC).", "Together these used 3.0 vCPU-hours."]}}